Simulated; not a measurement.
{"formula": "CoSF", "space_group": "P2/m", "property": "orbital make-up of the electronic states", "method": {"name": "r²SCAN, with Löwdin's projections of the states", "program": "our DFT code", "known_error": "In our tests on 61 crystals, our DFT code and VASP agreed within 0.05 eV on a centre and 1 point on a share nine times in ten, but another choice of orbitals often changes a share by 10 to 60% of itself, and typically moves a centre by 0.1 eV, or by 0.3 for an early metal's d and 0.7 for a metal's p."}, "notes": ["Our DFT code projects the states on free atoms' orbitals, made orthogonal by Löwdin's method, and our own script averages over energy, so counts and shares are approximate.", "A shell's centre is the mean energy of the middle 80% of its filled states, over all its element's atoms, and its marks are the means around their 10% and 90% points. Its count includes its share of the bonds, so a formally empty shell has one too.", "What a shell has below the lowest energy that is counted, as in the 2s bands of N, O and F, is left out, so its count can be short.", "Energies are from the valence-band top, and states are counted down to −12 eV. A shell may have gaps between its marks, so its centre is a mean and needn't be a level. Weight in a distant band can pull a mark far out, and the centre too.", "The shares of the highest filled and the lowest empty state are means over any states that are degenerate with them. Those within 0.3 eV can differ, since a flatter band nearby can outweigh that state.", "The rest of the states lies in shells that aren't named, such as most elements' outer s, or in no orbital, as between the atoms. Most metals' empty p shells aren't projected on, so their neighbours' counts and shares take in part of that weight.", "The remaining notes are on the crystal's structure and ground state.", "r²SCAN can choose the wrong magnetic order, or give one to a crystal that really has none."], "caution": "The crystal's structure or ground state is in some doubt; see the notes after the results.", "values": {"filled_shells": {"Co 3d": {"electrons_per_atom": 7.4, "centre_eV": -1.89, "lower_mark_eV": -5.1, "upper_mark_eV": -0.4}, "S 3p": {"electrons_per_atom": 4.2, "centre_eV": -4.28, "lower_mark_eV": -6.8, "upper_mark_eV": -1.2}, "F 2p": {"electrons_per_atom": 5.7, "centre_eV": -5.3, "lower_mark_eV": -6.8, "upper_mark_eV": -3.1}}, "shares_within_0.3_eV_of_the_valence_band_top_percent": {"Co 3d": 73, "S 3p": 19, "F 2p": 5, "the rest": 4}, "shares_within_0.3_eV_of_the_conduction_band_bottom_percent": {"Co 3d": 81, "S 3p": 12, "F 2p": 2, "the rest": 5}, "shares_of_the_highest_filled_state_percent": {"Co 3d": 64, "S 3p": 28, "F 2p": 4, "the rest": 4}, "shares_of_the_lowest_empty_state_percent": {"Co 3d": 56, "S 3p": 30, "F 2p": 2, "the rest": 13}}, "structure": {"cell": {"a": 4.422, "b": 3.245, "c": 5.65, "beta": 96.63}, "sites": [["Co", "1a", 0, 0, 0], ["Co", "1h", 0.5, 0.5, 0.5], ["S", "2m", 0.2066, 0, 0.6168], ["F", "2n", 0.2482, 0.5, 0.138]], "relaxed_in": "r²SCAN", "starting_structure": "a calculated one from the Open Quantum Materials Database"}, "ground_state": {"method": "r²SCAN", "program": "our DFT code", "energy_above_hull_meV_per_atom": 137, "magnetic_order": "antiferromagnetic"}, "notes_on_the_results": {"notes": ["The remaining notes are on the crystal's structure and ground state.", "Without a U, the gap in r²SCAN of a compound with moments on an open d shell can be several times too narrow."]}, "run_times": {"this_property": ["Our DFT code, r²SCAN single point with density of states (12 atoms, 128 k-points, 1,224-point k-mesh for the density of states, spin-polarised): 35 s on 16 vCPUs (AMD EPYC)."]}}